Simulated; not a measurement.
{"formula": "BeO", "space_group": "P6_3mc", "property": "the optical frequencies, with the atoms that move in each", "method": {"name": "lattice dynamics at Γ, starting from the crystal as relaxed in LDA", "program": "our DFT code", "run_in": "LDA", "as_run": ["Our DFT code calculated the vibrations at Γ by perturbation theory in LDA, for the relaxed crystal."], "in_general": "The harmonic frequencies at the zone centre of the primitive cell are calculated in the ground state's own method and magnetic order, for a metal or an insulator. They leave out the longitudinal shift, anharmonicity and the rest of the zone, so they can't show that a crystal is stable. Against 15 or more crystals' measurements, r²SCAN's and HSE06's highest frequency was typically 2 or 3% off, more if soft. Our DFT code gives the force constants, or VASP the forces on displaced atoms, from which our own scripts take them. The scripts impose the crystal's symmetry and the acoustic sum rule, and find the modes."}, "notes": ["Our DFT code calculated the vibrations at Γ by perturbation theory in LDA, for the relaxed crystal."], "values": {"lowest_optical_vibration_at_Γ_in_cm⁻¹": 330, "highest_vibration_at_Γ_without_the_longitudinal_shift_in_cm⁻¹": 895}, "structure": {"cell": {"a": 2.665, "c": 4.329}, "sites": [["Be", "2b", "1/3", "2/3", 0], ["O", "2b", "1/3", "2/3", 0.3775]], "relaxed_in": "LDA", "starting_structure": "a measured one from the Crystallography Open Database"}, "notes_on_the_results": {"notes": ["Optical vibrations at Γ in cm⁻¹, each with the element that has the largest share of its kinetic energy: 330 (×2, 67% O), 719 (64% Be), 721 (×2, 67% Be), 723 (97% O), 758 (×2, 64% Be), 895 (97% Be). In a polar crystal these are the transverse frequencies.", "Each element's frequency in cm⁻¹, if one of its atoms moved in every primitive cell, all in step, with the other atoms held, as a root mean square over sites and directions: Be 662 and O 520. That leaves out the forces between an atom and its own copies, the nearest 2.7 Å away, so an atom that moved alone could be far faster. The root mean square of all the frequencies at Γ, with the three acoustic ones as zero, is 595 cm⁻¹."]}, "run_times": {"this_calculation": ["Our DFT code, LDA DFPT Γ-point phonons with their ground state (4 atoms, 486 k-points): 3 s on 4 vCPUs (Intel Xeon)."]}}